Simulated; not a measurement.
{"step": "CH3CHCHC* → CH2CHCHC* + H*", "face": "Rh(111)", "about": "Part of a network of reactions for the thermal atomic layer deposition of Rh on itself. The slab was cut from the crystal at rev-vdW-DF2's lattice (a = 3.811 Å), and is 6.6 Å thick, with its lowest 50% of atoms held. In rev-vdW-DF2's tests of this slab with Cl, CO and an adatom, a finer k-mesh than the energies' moved an energy of adsorption by up to 0.01 eV (0.6%), a wider cell (where the site was the same) by 0.04 eV (2.1%), and more held layers by 0.06 eV (3.0%), where the percentages are of those energies' mean size. The clean slab has no moment in rev-vdW-DF2, but r²SCAN+rVV10 has a magnetic state that is 3 meV an atom lower, which isn't used.", "method": "Plane-wave PAW DFT in our DFT code. rev-vdW-DF2 made the structures and vibrations, from starts that learned potentials proposed, and r²SCAN+rVV10, optB88-vdW and RPBE are single points on those structures. optB88-vdW is close kin to rev-vdW-DF2, so their agreement shows little, and RPBE has no dispersion, so it binds large fragments too weakly. A star marks what is adsorbed. Each fragment is alone in its cell on a clean face, where a film that grows is crowded and rough. Energies are electronic, with no zero-point energy unless they say so. The slab is Rh64, with its lowest 32 atoms held, in a cell of 1.01 nm² by 25 Å, with a dipole correction. Its k-mesh is 2×2 shifted for structures and 3×3 shifted for energies, which are extrapolated from a Gaussian smearing of 0.2 eV. Each energy had a search for lower electronic states. rev-vdW-DF2's also tested for a magnet, and the other methods have spin only where it found one. Wavenumbers are with the slab held still, so by the reduced mass the stretch of a bond to one of its atoms is too low, by up to about half where that atom is much the lighter. Reactants and products are each at their lowest found, and apart, from runs that aren't among those timed here. Atoms count as bonded within 1.22 times the sum of their covalent radii plus 0.1 Å, and hollows of different stacking aren't told apart.", "search": "The learned potential PET-MAD began 18 scans and 40 guesses with the bonds half made, and refined the lowest, which it also tried at 24 other places. Another learned potential climbed from 32 copies of the lowest tops. DFT tried 3 of the lowest paths, and a lower one may exist. Moves between sites and conformers are taken to be faster than the step. One calculator jumped between all these structures, which is the likely cause of any warning on its trajectory's energy.", "known_errors": ["Against 15 barriers of small molecules on Ru, Rh, Ir and NiAl, derived from measurements (three are those of functionals that match molecular beams, one of them RPBE), the mean absolute error was 0.41 eV (46% of the mean size) in rev-vdW-DF2, 0.50 (55%) in r²SCAN+rVV10, 0.35 (39%) in optB88-vdW and 0.16 (18%) in RPBE. On average rev-vdW-DF2 put the 7 from the gas 0.56 eV (77%) too low, the 5 splittings on the surface 0.29 eV (31%) too low and the 3 recombinations 0.28 eV (22%) too high. In rev-vdW-DF2, 29 differences between them of over 0.2 eV (0.87 on average) were 58% off, and 86% had the right sign. So rev-vdW-DF2 missed our pass mark (0.2 eV and 25%, with differences under 50% off and 85% right in sign). RPBE met it. Trends between faces are barely tested. No measured case had a halogen, a precursor or a large ligand, or was on Mo or a silicide.", "A random 162 steps were searched again on PET-MAD alone, about three times as hard and from another seed. In rev-vdW-DF2 its top was over 0.1 eV lower (about 14% of a typical barrier) in 24, and that much higher in 11. Only 10 of the lower ones were converged saddles that lead to the products, and those were at most 0.5 eV lower.", "As a test of the program alone, VASP made r²SCAN+rVV10 single points on the same structures for 1099 steps of smaller fragments without spin. Its barriers differed from our DFT code's by a mean 0.004 eV (0.6% of their mean size), and by at most 0.03."], "outcome": "The top is a saddle that was converged on DFT's forces, with a negative curvature along its mode. DFT relaxations from its two sides gave the structures before and after it. Those could stop at 0.05 eV/Å, so either may be a shelf and no true minimum.", "top_above_the_reactants_eV": {"rev-vdW-DF2": 0.42, "r²SCAN+rVV10": 0.39, "optB88-vdW": 0.47, "RPBE": 0.52, "range": "0.13 eV, 29% of their mean size (0.08 eV without RPBE)"}, "reaction_energy_eV": {"rev-vdW-DF2": -0.33, "r²SCAN+rVV10": -0.44, "optB88-vdW": -0.25, "RPBE": -0.14, "range": "0.30 eV, 103% of their mean size (0.19 eV without RPBE)", "signs": "agree"}, "rates": {"about": "By transition-state theory, at kT/h over the highest in free energy of the top and the two sides, with no tunnelling, diffusion or count of equivalent paths. Where two fragments meet, a constant is per site, and is to be multiplied by both coverages. The adsorbate's atoms vibrate harmonically on a rigid slab, with imaginary modes and those under 50 cm⁻¹ raised to that, which understates the entropy of what is loosely bound.", "°C": [200, 300, 400], "forward": {"rev-vdW-DF2_zero_point_change_to_the_top_eV": -0.05, "rev-vdW-DF2_prefactor_over_the_top_at_300_°C_per_s": "3.2e+12", "log10_rate_constant_per_s": {"rev-vdW-DF2": [8.6, 9.3, 9.8], "r²SCAN+rVV10": [8.8, 9.5, 10.0], "optB88-vdW": [8.0, 8.8, 9.4], "RPBE": [7.5, 8.4, 9.0], "range": [1.3, 1.1, 1.0], "range_without_RPBE": [0.8, 0.7, 0.6]}}, "backward": {"rev-vdW-DF2_zero_point_change_to_the_top_eV": 0.06, "rev-vdW-DF2_prefactor_over_the_top_at_300_°C_per_s": "1.0e+13", "log10_rate_constant_per_s": {"rev-vdW-DF2": [4.3, 5.9, 6.9], "r²SCAN+rVV10": [3.4, 5.1, 6.3], "optB88-vdW": [4.7, 6.2, 7.2], "RPBE": [5.4, 6.7, 7.7], "range": [2.0, 1.6, 1.4], "range_without_RPBE": [1.3, 1.1, 0.9]}}}, "in_rev-vdW-DF2": {"apart": {"CH3CHCHC*": "C to 3 Rh; C to 1 Rh (×2)", "CH2CHCHC*": "C to 3 Rh; C to 1 Rh (×3)", "H*": "H to 3 Rh"}, "along_the_path": {"before": {"eV_against_the_top_on_the_structures_mesh": -0.32, "parting_C6–H8_Å": 1.1, "bonded": "C to 3 Rh; C to 1 Rh (×2)"}, "top": {"eV_against_the_top_on_the_structures_mesh": 0.0, "parting_C6–H8_Å": 1.16, "bonded": "C to 3 Rh; C to 1 Rh (×3)"}, "after": {"eV_against_the_top_on_the_structures_mesh": -0.61, "parting_C6–H8_Å": 2.47, "bonded": "C to 3 Rh; C to 1 Rh (×3); H to 3 Rh"}}, "at_the_top": {"bonds_to_the_slab_Å": {"C1–Rh(s)": [1.96, 1.98, 2.06], "C2–Rh(s)": [2.16], "C4–Rh(s)": [2.16], "C6–Rh(s)": [2.48]}, "own_bonds_Å": {"C1–C2": 1.43, "C2–H3": 1.1, "C2–C4": 1.47, "C4–H5": 1.1, "C4–C6": 1.5, "C6–H7": 1.1, "C6–H8": 1.16, "C6–H9": 1.1}, "bader_charge_e": -0.3, "bader_charges_e": {"C1": -0.34, "C2": -0.06, "H3": 0.06, "C4": -0.07, "H5": 0.04, "C6": -0.04, "H7": 0.05, "H8": 0.01, "H9": 0.05}, "work_function_eV": {"clean": 5.43, "with_it": 4.64}, "d_band_centre_of_the_bonded_atoms_when_clean_eV": -1.77, "largest_move_of_a_slab_atom_Å": 0.29, "wavenumbers_cm-1": "171i 107 171 222 258 352 443 475 497 640 766 814 859 978 997 1102 1158 1266 1311 1339 1365 1390 2204 2957 2994 3012 3044", "structure_Å": "C1 0.00 0.00 1.24; C2 1.10 -0.37 2.08; H3 1.05 -1.26 2.71; C4 2.28 0.51 2.21; H5 3.15 -0.03 2.60; C6 2.20 1.94 2.66; H7 2.93 2.15 3.46; H8 2.54 2.71 1.85; H9 1.19 2.26 2.93; Rh(s) -1.39 -0.87 0.14; Rh(s) 1.37 -0.92 0.01; Rh(s) -0.06 1.55 0.04; Rh(s) 2.69 1.42 0.29"}}, "run_times": ["a search for a fragment's poses with the learned potential PET-MAD (73 atoms): 175 s on 16 vCPUs (AMD EPYC).", "a search for a step's saddles with the learned potential PET-MAD (73 atoms): 582 s on 16 vCPUs (AMD EPYC).", "rev-vdW-DF2 search for a saddle and its ends in our DFT code, with the learned potential PET-MAD choosing the steps (73 atoms): 610 s on 16 vCPUs (AMD EPYC).", "rev-vdW-DF2 relaxation of a slab in our DFT code (64 atoms): 27 s on 16 vCPUs (AMD EPYC).", "rev-vdW-DF2 single point on a slab in our DFT code, with a search for lower electronic states, 3 runs (64 to 73 atoms): 18 to 310 s each on 16 vCPUs (AMD EPYC).", "r²SCAN+rVV10 single point on a slab in our DFT code, with a search for lower electronic states, 2 runs (64 to 73 atoms): 101 to 119 s each on 16 vCPUs (AMD EPYC).", "optB88-vdW single point on a slab in our DFT code, with a search for lower electronic states, 2 runs (64 to 73 atoms): 40 to 81 s each on 16 vCPUs (AMD EPYC).", "RPBE single point on a slab in our DFT code, with a search for lower electronic states, 2 runs (64 to 73 atoms): 29 to 39 s each on 16 vCPUs (AMD EPYC).", "searches for saddles and their ends with a learned potential, and not DFT (73 atoms): 15 s on one shared H100.", "rev-vdW-DF2 force constants of an adsorbate by finite differences in our DFT code, 2 runs (73 atoms): 377 s each on 16 vCPUs (AMD EPYC)."]}